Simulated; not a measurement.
{"formula": "LaGaO3", "space_group": "Pnma", "property": "an insulator's quasiparticle gap, as photoemission measures it", "method": {"name": "a repeat of G₀W₀, starting from the crystal as relaxed in r²SCAN", "program": "VASP 6.6.1", "settings": {"start": "r²SCAN"}, "as_run": ["G₀W₀ was repeated only on a coarser k-mesh and with the smaller bases, with no estimate of the repeat's own error. The corrections for finer meshes and for the largest basis are our DFT code's in both results, and are unchecked."], "by_quantity": ["band gap, least direct gap: G₀W₀ from r²SCAN"], "the_first_calculation_in_general": "One step of many-body perturbation theory corrects a starting functional's band edges for screened exchange and correlation. Excitons, phonons and spin–orbit coupling, which usually lower absorption edges, are left out. Started from r²SCAN it averaged 0.1 eV above 24 simple solids' measured gaps, and started from HSE06 0.3, scattering by 0.2. From r²SCAN, shallow filled d levels left gaps too narrow, by 1.4 eV in CuCl and 0.5 in ZnO, probably partly because our basis is incomplete. Our DFT code calculates the quasiparticle levels. Our own scripts extrapolate them in plane waves and k-points, interpolate the corrections onto the crystal's denser bands, and for heavy atoms may estimate spin–orbit coupling from its effect in r²SCAN."}, "notes": ["VASP repeated G₀W₀ from r²SCAN on the ground state's structure, with its own PAW files, on 2 k-points. VASP also repeated the runs that extrapolate the basis, up to a cutoff of 165 eV in the screening, on a coarse mesh. The corrections for finer meshes and higher cutoffs are our DFT code's."], "caution": "Some of these results are doubtful; see the notes after them.", "structure": {"cell": {"a": 5.501, "b": 7.782, "c": 5.522}, "sites": [["La", "4c", 0.0203, 0.25, 0.4947], ["Ga", "4a", 0, 0, 0], ["O", "4c", -0.0086, 0.25, 0.9307], ["O", "8d", 0.2261, 0.5371, 0.7267]], "relaxed_in": "r²SCAN", "starting_structure": "a measured one from the Crystallography Open Database"}, "values": {"band_gap_by_G₀W₀_from_r²SCAN_in_eV": 5.84, "least_direct_gap_by_G₀W₀_from_r²SCAN_in_eV": 5.95, "excess_of_the_least_direct_gap_over_the_band_gap_by_G₀W₀_from_r²SCAN_in_eV": 0.11}, "notes_on_the_results": {"notes": ["Band gap by G₀W₀: 5.84 eV with VASP's runs in place of those of our DFT code, against 5.86 from our DFT code alone. The least direct gap is 5.95 eV, against 5.97.", "G₀W₀ was repeated only on a coarser k-mesh and with the smaller bases, with no estimate of the repeat's own error. The corrections for finer meshes and for the largest basis are our DFT code's in both results, and are unchecked."]}, "run_times": {"this_calculation": ["VASP, G₀W₀@r²SCAN quasiparticle energies with their ground state, 3 runs (20 atoms, 2 k-points): from 5.1 min (640 bands, 100 eV screening cutoff) to 9.1 min (1,232 bands, 165 eV screening cutoff) on 16 vCPUs (AMD EPYC), summing to 20 min."]}}